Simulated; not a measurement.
{"formula": "La2O2(SO4)", "space_group": "C2/c", "property": "the elastic constants, and the bulk, shear and Young's moduli, in a hybrid", "method": {"name": "small strains in a hybrid, starting from the crystal as relaxed in PBE0", "program": "dft", "run_in": "PBE0", "as_run": ["The DFT code strained the relaxed crystal in PBE0. Its stresses are corrected for a coarse k-mesh by runs of r²SCAN."], "in_general": "The crystal is strained slightly along each independent direction, in the hybrid that relaxed it and its own magnetic order. Each cell's atoms are relaxed on a coarse k-mesh, and r²SCAN's change of stress on a fine one corrects for that, except in a magnetic or correlated insulator, or where a strain nearly closes r²SCAN's gap. The moduli are Hill's means at 0 K. The DFT code relaxes the crystal and each strained cell's atoms, and gives the stresses. Our own scripts combine them and fit the constants."}, "notes": ["The DFT code strained the relaxed crystal in PBE0. Its stresses are corrected for a coarse k-mesh by runs of r²SCAN."], "values": {"bulk_modulus_in_GPa": 108, "shear_modulus_in_GPa": 41, "Young's_modulus_in_GPa": 108}, "structure": {"cell": {"a": 14.398, "b": 4.287, "c": 8.389, "beta": 107.09}, "sites": [["La", "8f", 0.1678, 0.0052, 0.0838], ["S", "4e", 0, 0.4408, 0.25], ["O", "8f", 0.0008, 0.2384, 0.3934], ["O", "8f", 0.0884, 0.3676, 0.7933], ["O", "8f", 0.2475, 0.4872, 0.6238]], "relaxed_in": "PBE0", "starting_structure": "a calculated one from the Materials Project"}, "notes_on_the_results": {"notes": ["Elastic constants in GPa (atoms relaxed under strains of about 1%, x along a and y in the plane of a and b): C₁₁ = 157, C₁₂ = 88.6, C₁₃ = 81.6, C₂₂ = 164, C₂₃ = 72.5, C₃₃ = 165, C₄₄ = 60.5, C₅₅ = 39.5, C₆₆ = 29.6, C₁₅ = −4.2, C₂₅ = 7.4, C₃₅ = 2.3, C₄₆ = −6.9.", "A polycrystal, by Hill's mean: bulk modulus 108 GPa, shear modulus 40.5 GPa, Young's modulus 108 GPa, Poisson's ratio 0.33.", "Held at PBE0's lattice and not its own, and with its atoms relaxed, r²SCAN gives a bulk modulus of 112 GPa and a shear modulus of 41.5 GPa."]}, "run_times": {"this_calculation": ["r²SCAN relaxation in a fixed cell for the elastic constants, 9 runs (18 atoms, 80 k-points): from 14 s to 48 s (both of those: 6 steps) on 16 vCPUs, summing to 3.7 min.", "PBE0 relaxation in a fixed cell for the elastic constants, 8 runs (18 atoms, 16 k-points): from 15 s (3 steps) to 49 s (5 steps) on 16 vCPUs, summing to 3.2 min.", "r²SCAN single point for the elastic constants, 12 runs (18 atoms): from 6 s (16 k-points) to 28 s (80 k-points) on 4 vCPUs, summing to 2.7 min.", "r²SCAN single point for the elastic constants, 4 runs (18 atoms, 80 k-points): 5 to 9 s each on 16 vCPUs (AMD EPYC), summing to 26 s.", "Together these used 2.1 vCPU-hours."]}}